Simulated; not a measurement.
{"formula": "Mo3Se2S4", "space_group": "P3m1", "property": "effective masses", "method": {"name": "r²SCAN+rVV10 without spin–orbit coupling or phonons, as the bare bands' conductivity masses, averaged over each edge's carriers at 300 K", "program": "The DFT code and BoltzTraP2 26.3.1", "known_error": "In our tests against HSE06 with spin–orbit coupling, r²SCAN's mean masses were 8% off for the electrons of 12 semiconductors and 13% off for the holes of nine, which were mostly too light."}, "notes": ["A carrier's mass is the harmonic mean over directions.", "The distance to the next band is the least at one k-point, among the states within 0.1 eV of the edge.", "Values are capped at 50 mₑ. A heavier mass is only rough, and the interpolation's noise can make it far too light."], "caution": "Some of these results are doubtful; see the notes after them.", "structure": {"cell": {"a": 3.214, "c": 19.581}, "sites": [["Mo", "1a", 0, 0, 0], ["Mo", "1a", 0, 0, 0.3572], ["Mo", "1b", "1/3", "2/3", 0.673], ["Se", "1b", "1/3", "2/3", 0.0863], ["Se", "1b", "1/3", "2/3", 0.9137], ["S", "1a", 0, 0, 0.5942], ["S", "1a", 0, 0, 0.7518], ["S", "1b", "1/3", "2/3", 0.2785], ["S", "1b", "1/3", "2/3", 0.436]], "relaxed_in": "r²SCAN+rVV10", "starting_structure": "a calculated one from the Alexandria database"}, "values": {"electron_mass_mₑ": 0.66, "electron_masses_by_direction_mₑ": {"in the ab plane": 0.44, "along c": "over 50"}, "electron_density_of_states_mass_mₑ": 2.1, "effective_density_of_conduction_states_at_300_K_per_cm3": 7.7e+19, "conduction_bottom_at": "K", "distance_to_the_next_conduction_band_eV": 0.01, "hole_mass_mₑ": 1.0, "hole_masses_by_direction_mₑ": {"in the ab plane": 0.8, "along c": 2.4}, "hole_density_of_states_mass_mₑ": 1.1, "effective_density_of_valence_states_at_300_K_per_cm3": 2.8e+19, "valence_top_at": "A", "distance_to_the_next_valence_band_eV": 0.14}, "ground_state": {"method": "r²SCAN+rVV10", "program": "dft", "energy_above_hull_meV_per_atom": 20, "magnetic_order": "none"}, "notes_on_the_results": {"notes": ["Electrons, whose edge lies at K: 0.44 mₑ in the ab plane and over 7000 along c, with a harmonic mean of 0.66. Their density-of-states mass, with all bands and valleys, is 2.10 mₑ. At the edge's own wavevector, the next band lies 0.01 eV higher. Among the states within 0.1 eV of the edge, that vertical distance is no smaller.", "HSE06 puts the conduction bottom at H, so the electrons' masses may differ from these.", "HSE06 puts the valence top at H, so the holes' masses may differ from these.", "With spin–orbit coupling the conduction bottom is at H, so the electrons' masses may differ from these.", "With spin–orbit coupling the valence top is at H, so the holes' masses may differ from these.", "The remaining notes are on the crystal's structure and ground state.", "At its size, the gap in r²SCAN+rVV10 is typically 20 to 40% too narrow, by our tests, and can be under half the real one."]}, "run_times": {"this_property": ["r²SCAN+rVV10 single point with band energies, 2 runs (9 atoms, 200 k-points): 15 s (bands at 1 k-point) and 16 s (bands at 48 k-points) on 4 vCPUs (AMD EPYC).", "r²SCAN+rVV10 single point with band energies, 4 runs (9 atoms, 200 k-points): from 12 s (bands at 140 k-points) to 27 s (bands at 179 k-points) on 16 vCPUs (AMD EPYC), summing to 87 s.", "BoltzTraP2, band interpolation and Boltzmann transport (9 atoms, 4 bands, 339 irreducible k-points): 6 s on 4 vCPUs (Intel Xeon).", "Together these used 26 vCPU-minutes."]}}